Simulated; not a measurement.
{"formula": "Ti6C2O2N", "space_group": "C2/m", "property": "Bader charges", "method": {"name": "r²SCAN, with Bader's analysis of the density", "program": "our DFT code", "known_error": "In our tests on over 100 crystals, our DFT code's and VASP's mean charges of an element differed by 0.01 e in the median, and by about 0.3 e at most, in perchlorates, where our DFT code's match a calculation with all the electrons."}, "notes": ["Sites are numbered by element in the order of the structure's list, and are given only where an element's atoms differ by 0.05 e or more.", "A Bader charge is not an oxidation state: in a salt it's usually smaller, and in an alloy it also counts how the atoms share the space.", "Our own script averages the atoms' charges, and gives any maximum of the density on a bond between two like atoms of a non-metal or metalloid to those atoms.", "Electrons between the atoms, as in an electride, count as an atom's unless the density has a maximum there."], "structure": {"cell": {"a": 5.258, "b": 9.045, "c": 5.212, "beta": 109.54}, "sites": [["Ti", "4i", 0.2502, 0, 0.7705], ["Ti", "8j", 0.2427, 0.1708, 0.2375], ["C", "4g", 0, 0.3336, 0], ["O", "4h", 0, 0.1654, 0.5], ["N", "2a", 0, 0, 0]], "relaxed_in": "r²SCAN", "starting_structure": "a calculated one from the Alexandria database"}, "values": {"mean_charges_e": {"Ti": 1.51, "C": -2.08, "O": -1.49, "N": -1.87}, "charges_of_unlike_sites_e": {"Ti1": 1.55, "Ti2": 1.48}, "mean_basin_volumes_Å3": {"Ti": 9.8, "C": 12.6, "O": 10.8, "N": 11.4}}, "ground_state": {"method": "r²SCAN", "program": "our DFT code", "energy_above_hull_meV_per_atom": 9, "magnetic_order": "none"}, "run_times": {"this_property": ["Our DFT code, r²SCAN single point with Bader charges (11 atoms, 768 k-points): 15 s on 16 vCPUs (AMD EPYC)."]}}